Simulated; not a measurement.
{"formula": "TaFeNiIr", "space_group": "Pmmm", "property": "orbital make-up of the electronic states", "method": {"name": "r²SCAN, with Löwdin's projections of the states", "program": "our DFT code", "known_error": "In our tests on 61 crystals, our DFT code and VASP agreed within 0.05 eV on a centre and 1 point on a share nine times in ten, but another choice of orbitals often changes a share by 10 to 60% of itself, and typically moves a centre by 0.1 eV, or by 0.3 for an early metal's d and 0.7 for a metal's p."}, "notes": ["Our DFT code projects the states on free atoms' orbitals, made orthogonal by Löwdin's method, and our own script averages over energy, so counts and shares are approximate.", "A shell's centre is the mean energy of the middle 80% of its filled states, over all its element's atoms, and its marks are the means around their 10% and 90% points. Its count includes its share of the bonds, so a formally empty shell has one too.", "Energies are from the Fermi level, and states are counted down to −12 eV, or −17 for Ta 5d. A shell may have gaps between its marks, so its centre is a mean and needn't be a level. Weight in a distant band can pull a mark far out, and the centre too.", "Densities of states are of both spins, and are converged to about 5%, except beside narrow peaks and in dips. Those at the Fermi level are averaged over about 0.1 eV, so beside a steep edge they take in its tail.", "The rest of the states lies in shells that aren't named, such as most elements' outer s, or in no orbital, as between the atoms. Most metals' empty p shells aren't projected on, so their neighbours' counts and shares take in part of that weight.", "These states are calculated without spin–orbit coupling, which would split Ir 5d and Ta 5d.", "The remaining notes are on the crystal's structure and ground state.", "r²SCAN puts the magnetic metals Cr, Fe and Co too low in energy beside many of their compounds, so one that has been made can seem unstable, most of all where that element is among its competing phases.", "r²SCAN can give a metal moments that are too large, or that the real one lacks, and can choose the wrong order."], "values": {"filled_shells": {"Ta 5d": {"electrons_per_atom": 4.0, "centre_eV": -3.63, "lower_mark_eV": -6.0, "upper_mark_eV": -1.1}, "Fe 3d": {"electrons_per_atom": 6.7, "centre_eV": -2.73, "lower_mark_eV": -5.0, "upper_mark_eV": -0.8}, "Ni 3d": {"electrons_per_atom": 8.8, "centre_eV": -2.34, "lower_mark_eV": -4.3, "upper_mark_eV": -1.1}, "Ir 5d": {"electrons_per_atom": 8.0, "centre_eV": -3.79, "lower_mark_eV": -5.8, "upper_mark_eV": -1.4}}, "states_at_the_fermi_level_per_eV_per_atom": 0.37, "mean_states_per_eV_per_atom_in_ranges_from_the_fermi_level": {"−1.5 to 0 eV": 0.88, "−0.3 to 0 eV": 0.38, "0 to 0.3 eV": 0.38, "0 to 1.5 eV": 0.77}, "shares_at_the_fermi_level_percent": {"Fe 3d": 44, "Ni 3d": 18, "Ta 5d": 16, "Ir 5d": 14, "the rest": 8}, "states_at_the_fermi_level_per_eV_per_atom_of_its_element": {"Ta 5d": 0.24, "Fe 3d": 0.65, "Ni 3d": 0.27, "Ir 5d": 0.21}}, "structure": {"cell": {"a": 3.74, "b": 3.779, "c": 3.773}, "sites": [["Ta", "1a", 0, 0, 0], ["Fe", "1f", 0.5, 0.5, 0], ["Ni", "1d", 0.5, 0, 0.5], ["Ir", "1g", 0, 0.5, 0.5]], "relaxed_in": "r²SCAN", "starting_structure": "a calculated one from the Alexandria database"}, "ground_state": {"method": "r²SCAN", "program": "our DFT code", "energy_above_hull_meV_per_atom": 40, "magnetic_order": "ferromagnetic"}, "notes_on_the_results": {"notes": ["Within 1.5 eV of the Fermi level the density of states, per eV and atom and averaged over about 0.1 eV, is highest (1.45) at the lower end of that range. Within 1.5 eV of the Fermi level it is lowest (0.37) at −0.05 eV."]}, "run_times": {"this_property": ["Our DFT code, r²SCAN single point with density of states (4 atoms, 900 k-points, 5,202-point k-mesh for the density of states, spin-polarised): 32 s on 16 vCPUs (AMD EPYC)."]}}